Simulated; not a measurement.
{"formula": "Dy2GeO5", "space_group": "C2/c", "property": "orbital make-up of the electronic states", "method": {"name": "r²SCAN, with Löwdin's projections of the states", "program": "our DFT code", "known_error": "In our tests on 61 crystals, our DFT code and VASP agreed within 0.05 eV on a centre and 1 point on a share nine times in ten, but another choice of orbitals often changes a share by 10 to 60% of itself, and typically moves a centre by 0.1 eV, or by 0.3 for an early metal's d and 0.7 for a metal's p."}, "notes": ["Our DFT code projects the states on free atoms' orbitals, made orthogonal by Löwdin's method, and our own script averages over energy, so counts and shares are approximate.", "A shell's centre is the mean energy of the middle 80% of its filled states, over all its element's atoms, and its marks are the means around their 10% and 90% points. Its count includes its share of the bonds, so a formally empty shell has one too.", "What a shell has below the lowest energy that is counted, as in the 2s bands of N, O and F, is left out, so its count can be short.", "Energies are from the valence-band top, and states are counted down to −12 eV, or −17 for Ge 4s. A shell may have gaps between its marks, so its centre is a mean and needn't be a level. Weight in a distant band can pull a mark far out, and the centre too.", "The shares of the highest filled and the lowest empty state are means over any states that are degenerate with them. Those within 0.3 eV can differ, since a flatter band nearby can outweigh that state.", "The d shell of Dy is wide enough to take in part of the neighbours' states, so its weight in the filled states can be too high.", "The remaining notes are on the crystal's structure and ground state.", "Dy is calculated as trivalent, with its 4f electrons held in the core, so their moment and levels are left out. Its PAW file is pslibrary's, regenerated with an added f projector that was set by agreement with VASP.", "The gap in r²SCAN is usually too narrow, but the 4f levels that are left out, above all Pr's and Tb's, can really lie inside a wide gap, and make the real one narrower still."], "caution": "Some of these results are doubtful; see the notes after them.", "structure": {"cell": {"a": 14.886, "b": 6.802, "c": 10.418, "beta": 121.99}, "sites": [["Dy", "8f", 0.0347, 0.2422, 0.4628], ["Dy", "8f", 0.1367, 0.1324, 0.8354], ["Ge", "8f", 0.1848, 0.405, 0.3101], ["O", "8f", 0.0177, 0.0983, 0.8987], ["O", "8f", 0.0831, 0.5015, 0.1376], ["O", "8f", 0.1155, 0.2001, 0.32], ["O", "8f", 0.1965, 0.1537, 0.6742], ["O", "8f", 0.2042, 0.4292, 0.9505]], "relaxed_in": "r²SCAN", "starting_structure": "a calculated one from the Materials Project"}, "values": {"filled_shells": {"Dy 5d": {"electrons_per_atom": 1.2, "centre_eV": -2.23, "lower_mark_eV": -4.3, "upper_mark_eV": -0.8}, "Ge 4s": {"electrons_per_atom": 0.5, "centre_eV": -6.45, "lower_mark_eV": -6.7, "upper_mark_eV": -5.8}, "Ge 4p": {"electrons_per_atom": 1.0, "centre_eV": -3.67, "lower_mark_eV": -4.2, "upper_mark_eV": -2.2}, "O 2p": {"electrons_per_atom": 5.0, "centre_eV": -1.78, "lower_mark_eV": -4.3, "upper_mark_eV": -0.4}}, "shares_within_0.3_eV_of_the_valence_band_top_percent": {"O 2p": 94, "Dy 5d": 4, "the rest": 3}, "shares_within_0.3_eV_of_the_conduction_band_bottom_percent": {"Ge 4s": 12, "O 2p": 10, "Dy 5d": 4, "Ge 4p": 1, "the rest": 74}, "shares_of_the_highest_filled_state_percent": {"O 2p": 92, "Dy 5d": 5, "the rest": 2}, "shares_of_the_lowest_empty_state_percent": {"Ge 4s": 11, "O 2p": 7, "Dy 5d": 3, "the rest": 78}}, "ground_state": {"method": "r²SCAN", "program": "our DFT code", "energy_above_hull_meV_per_atom": 2, "magnetic_order_without_4f_moments": "none"}, "notes_on_the_results": {"notes": ["The rest of the states lies in shells that aren't named, such as most elements' outer s, or in no orbital, as between the atoms. At the conduction-band bottom it is so large that the named shells are a poor description. Most metals' empty p shells aren't projected on, so their neighbours' counts and shares take in part of that weight."]}, "run_times": {"this_property": ["Our DFT code, r²SCAN single point with density of states (32 atoms, 5×5×5 k-mesh, 10×10×10 k-mesh for the density of states): 3.5 min on 16 vCPUs (AMD EPYC)."]}}